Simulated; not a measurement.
{"formula": "FeRh2Ir8", "space_group": "C2/m", "property": "plasma frequency and Fermi velocity", "method": {"name": "r²SCAN", "program": "The DFT code and BoltzTraP2 26.3.1", "known_error": "In our tests on 28 metals, its plasma frequencies missed the measured ones by 13% in the median and were mostly too high, most of all in the magnets Fe and FeSn, at 1.7 and 2.6 times the measured."}, "notes": ["BoltzTraP2 interpolated the bands from 10885 irreducible k-points. The sums over the Fermi surface are at 300 K, without spin–orbit coupling. The plasma frequency is Drude's, unscreened. All electrons are taken to have one mean free path λ, which isn't calculated. Correlations that make electrons heavier are left out.", "These are the figures of the magnetic order that is given, and can change much with that order.", "The remaining notes are on the crystal's structure and ground state.", "r²SCAN puts the magnetic metals Cr, Fe and Co too low in energy beside many of their compounds, so one that has been made can seem unstable, most of all where that element is among its competing phases.", "r²SCAN can give a metal moments that are too large, or that the real one lacks, and can choose the wrong order."], "caution": "Some of these results are doubtful; see the notes after them.", "values": {"plasma_frequency_eV": 3.37, "rms_fermi_velocity_1e5_m_per_s": 2.49, "resistivity_times_mean_free_path_1e-16_ohm_m2": 11.9, "lowest_plasma_frequency_eV": 3.03, "highest_plasma_frequency_eV": 3.53, "resistivity_times_mean_free_path_along_best_axis_1e-16_ohm_m2": 10.7, "resistivity_times_mean_free_path_along_worst_axis_1e-16_ohm_m2": 14.2}, "structure": {"cell": {"a": 13.775, "b": 3.823, "c": 6.041, "beta": 105.24}, "sites": [["Fe", "2a", 0, 0, 0], ["Rh", "4i", 0.2726, 0, 0.3614], ["Ir", "4i", 0.0903, 0, 0.4542], ["Ir", "4i", 0.1806, 0, 0.9081], ["Ir", "4i", 0.3641, 0, 0.8192], ["Ir", "4i", 0.4557, 0, 0.2701]], "relaxed_in": "r²SCAN", "starting_structure": "a calculated one from the Alexandria database"}, "ground_state": {"method": "r²SCAN", "program": "dft", "energy_above_hull_meV_per_atom": 19, "magnetic_order": "antiferromagnetic"}, "notes_on_the_results": {"notes": ["The plasma frequency is 3.03 eV at 4° from [10−1] and 3.53 across that direction, with a root mean square of 3.37. On their own k-mesh, these sums have 0.98 states per eV and atom at the Fermi level.", "The resistivity times λ is 10.7 × 10⁻¹⁶ Ω m² along b, 11.4 at 24° from the normal to the ab plane and 14.2 at 4° from [10−1], with a harmonic mean of 11.9.", "These figures aren't quite converged: between the two densest k-meshes that were used, the lowest, the middle and the highest plasma frequency differ by 0.12, 0.10 and 0.10 eV, and their root mean square by 3%."]}, "run_times": {"this_property": ["r²SCAN single point with band energies, 74 runs (22 atoms, 320 k-points, spin-polarised): from 70 s (bands at 69 k-points) to 2.9 min (bands at 279 k-points) on 16 vCPUs, summing to 2.7 h.", "BoltzTraP2, band interpolation and Boltzmann transport, 4 runs (22 atoms, 34 bands): from 5 s (69 irreducible k-points) to 15 s (1,416 irreducible k-points) on 4 vCPUs (Intel Xeon), summing to 36 s.", "BoltzTraP2, band interpolation and Boltzmann transport, 2 runs (22 atoms, 34 bands): 56 s (3,946 irreducible k-points) and 8.2 min (10,885 irreducible k-points) on 32 vCPUs (AMD EPYC).", "Together these used 48 vCPU-hours."]}}